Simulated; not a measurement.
{"formula": "YNbFe2", "space_group": "P4/mmm", "property": "relaxed structure and formation energy", "method": {"name": "r²SCAN", "program": "dft", "known_error": "On magnetic metals in our tests, it missed measured formation enthalpies by 0.08 eV per atom and volumes by 2% on average. Its competing phases and elements may have used any of our builds. Put on one zero, their energies agreed within 0.13 meV per atom in nine of ten, but about one magnetic run in fifty ended in another state."}, "notes": ["A learned potential took the relaxation's first steps, and DFT finished it. No distortion of lower symmetry was looked for, except any that an order of spins or orbitals brings, so the crystal may be unstable against one.", "The hull is built from a list of measured and predicted phases of these elements, in the same method. Most of those were relaxed by a learned potential and then loosely by DFT, which in a few left the potential's cell as it was.", "In our tests the cohesive energies of 22 transition metals missed by 0.4 eV per atom on average, and a compound carries its elements' errors in proportion.", "The states at the Fermi level are averaged over about 0.1 eV.", "The formation energy is relative to hcp Y (ferromagnetic in r²SCAN, unlike the real metal; the moments lower that metal by about 40 meV per Y atom), bcc Nb and ferromagnetic bcc Fe.", "Our list of phases has no other structure of this formula, so none was compared.", "r²SCAN puts the magnetic metals Cr, Fe and Co too low in energy beside many of their compounds, so one that has been made can seem unstable, most of all where that element is among its competing phases. In our tests, the formation energies of CoSb, Co₂P, Zr₂Co, HfCo₂, FeGe, FeSi and Cr₃Si lay about 0.1 to 0.2 eV per atom above measured ones, but those of Pt's alloys with Cr or Fe (CrPt₃, FePt, FePt₃ and Fe₃Pt) lay about as far below.", "r²SCAN can give a metal moments that are too large, or that the real one lacks, and can choose the wrong order."], "caution": "Some of these results are doubtful; see the notes after them.", "structure": {"cell": {"a": 3.293, "c": 6.621}, "sites": [["Y", "1a", 0, 0, 0], ["Nb", "1b", 0, 0, 0.5], ["Fe", "2h", 0.5, 0.5, 0.308]], "relaxed_in": "r²SCAN", "before_relaxation": {"source": "a calculated one from the Alexandria database", "space_group": "P4/mmm", "cell": {"a": 3.131, "c": 6.661}, "sites": [["Y", "1a", 0, 0, 0], ["Nb", "1b", 0, 0, 0.5], ["Fe", "2h", 0.5, 0.5, 0.2895]]}}, "values": {"formation_energy_eV_per_atom": 0.177, "energy_above_hull_meV_per_atom": 199, "cohesive_energy_eV_per_atom": 4.79, "band_gap_eV": 0.0, "states_at_fermi_level_per_eV_per_atom": 0.82, "unenhanced_sommerfeld_coefficient_mJ_per_K2_per_mol_of_atoms": 1.94, "density_g_per_cm3": 6.79, "volume_Å3_per_atom": 17.95, "magnetic_order": "antiferromagnetic", "kind_of_order_is_decided_in_this_method": false, "net_moment_μB_per_formula_unit": 0.0, "dimensions_of_bonding": 3, "is_polar": false, "nearest_neighbours_Å": {"Fe–Fe": 2.54, "Nb–Fe": 2.65, "Y–Fe": 3.1}, "neighbours": {"Y": "8 Fe at 3.10 Å, 4 Y at 3.29 Å and 2 Nb at 3.31 Å", "Nb": "8 Fe at 2.65 Å, 4 Nb at 3.29 Å and 2 Y at 3.31 Å", "Fe": "5 Fe (1 at 2.54 and 4 at 3.29 Å), 4 Nb at 2.65 Å and 4 Y at 3.10 Å"}, "lowest_mixture_of_other_formulas": [{"formula": "Nb6Fe7", "space_group": "R-3m", "share_of_atoms": 0.542, "formation_energy_eV_per_atom": -0.033, "structure_is_from": "the Materials Project"}, {"formula": "Y6Fe23", "space_group": "Fm-3m", "share_of_atoms": 0.263, "formation_energy_eV_per_atom": -0.017, "structure_is_from": "the Materials Project"}, {"formula": "Y", "share_of_atoms": 0.196}], "energy_above_that_mixture_meV_per_atom": 199}, "notes_on_the_results": {"notes": ["The magnetic order is undecided, since the lowest states are too close to rank with confidence.", "In its magnetic order, a distortion strains the crystal by up to 0.4% and shifts atoms by up to 0.02 Å, which is averaged out in the structure that is given."]}, "run_times": {"relaxation_and_ground_state": ["The learned potential PET-OMat, first guess at the structure, which DFT may not use (4 atoms): 9 s on 4 vCPUs (Intel Xeon).", "r²SCAN single point, 2 runs (4 atoms, spin-polarised): 9 s (128 k-points) and 39 s (576 k-points, light settings) on 4 vCPUs (Intel Xeon).", "r²SCAN relaxation, 2 runs (4 atoms): 20 s (512 k-points, 7 steps) and 46 s (576 k-points, spin-polarised, 8 steps) on 4 vCPUs (Intel Xeon).", "r²SCAN relaxation, 6 runs (spin-polarised): from 11 s (8 atoms, 256 k-points, 6 steps) to 40 s (16 atoms, 128 k-points, 7 steps) on 16 vCPUs (Intel Xeon), summing to 2.4 min.", "r²SCAN single point, 14 runs (light settings): from 6 s (4 atoms, 576 k-points) to 29 s (8 atoms, 288 k-points, spin-polarised) on 4 vCPUs (Intel Xeon), summing to 3.4 min.", "r²SCAN single point, 4 runs (spin-polarised): from 14 s (16 atoms, 192 k-points, light settings) to 77 s (16 atoms, 768 k-points) on 16 vCPUs, summing to 3.0 min.", "r²SCAN single point with band energies (16 atoms, 768 k-points, bands at 154 k-points, spin-polarised): 97 s on 16 vCPUs (Intel Xeon).", "Together these used 2.2 vCPU-hours."]}}